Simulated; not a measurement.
{"formula": "Ba3Sn2O7", "space_group": "I4/mmm", "property": "point defect", "of": {"defect": "Ba vacancy", "site": ["Ba", "4e", 0, 0, 0.1853]}, "method": {"name": "HSE06 supercell at one k-point, with the atoms held where r²SCAN left them after a search in PBEsol, and corrected for its size", "program": "VASP 6.6.1, with our DFT code for the band gap and the permittivities, and pydefect 0.10.1 for the correction", "known_error": "This sort of defect wasn't checked systematically, but donors' levels deeper than 0.1 eV were 0.3 eV from measured ones on average, and anion vacancies' 0.5 eV; it binds localised holes less deeply than our study in r²SCAN, by up to 2 eV in the widest gaps."}, "notes": ["VASP then ran HSE06 on four of the defect's structures and on the perfect cell, with the atoms held. Those are the states that were stable in r²SCAN or might become so, and the hybrid hasn't tested any other charge. The valence-band top is the perfect cell's highest level, moved by r²SCAN's step from its k-point to the true top, and the gap of 3.5 eV is HSE06's by our DFT code. These values leave out spin–orbit coupling, which hardly changes the ground state's gap.", "At a charge of 0 or above, the vacancy's holes can bond the anions around it in many ways. So further starting structures brought those anions together, or moved one towards the empty site. The most promising new structures, if any, were also relaxed in r²SCAN, and count where it finds them clearly lower. A still lower one isn't ruled out.", "Only the nearest neighbours are listed, so longer bonds may be left out.", "The remaining notes are on the crystal's structure and ground state.", "The gap in r²SCAN is typically 20 to 30% too narrow, by our tests."], "caution": "Some of these results are doubtful; see the notes after them.", "values": {"host_band_gap_eV": 3.54, "stable_charges": [2, -1, -2], "further_charges_may_be_stable": true, "transition_levels": [{"charges": "+2/-1", "above_valence_band_eV": 0.56, "below_conduction_band_eV": 2.98}, {"charges": "-1/-2", "above_valence_band_eV": 0.83, "below_conduction_band_eV": 2.71}]}, "structure": {"cell": {"a": 4.148, "c": 21.564}, "sites": [["Ba", "2a", 0, 0, 0], ["Ba", "4e", 0, 0, 0.1853], ["Sn", "4e", 0, 0, 0.4038], ["O", "2b", 0, 0, 0.5], ["O", "4e", 0, 0, 0.3084], ["O", "8g", 0, 0.5, 0.0952]], "relaxed_in": "r²SCAN", "starting_structure": "a calculated one from the Open Quantum Materials Database"}, "ground_state": {"method": "r²SCAN", "program": "our DFT code", "energy_above_hull_meV_per_atom": 0, "magnetic_order": "none"}, "notes_on_the_results": {"notes": ["Charges from +2 to −2 were calculated, in a supercell of 108 atoms whose images lie 12.4 Å apart. There, at one mean-value k-point, away from Γ, VASP relaxed 28 defect structures with PBEsol, and then, with r²SCAN, the best at each charge that the defect held. A relaxation stops, often at its first step in the second functional, once it is predicted to gain under 4 meV more in the first or 8 meV in the second, and that gain is counted. One that runs out of steps may have up to 50 meV left. The size correction (after Kumagai and Oba) uses a static permittivity of 14.0 to 18.8 by axis. Of two sites it is on the one that is lowest at a charge of −2, by 0.58 eV in PBEsol. Its other charges were started only there, and on another site its levels may differ.", "As the Fermi level rises through the gap, the defect's charge goes from +2 to −1, then −2. (+2/−1) lies 0.56 eV above the valence-band top and 2.98 eV below the conduction-band bottom. It takes more than one electron at once (negative U), and there the charge +1 lies at most 1.12 eV higher (as −1 with free holes) and 0 lies 0.16 eV higher. (−1/−2) lies 0.83 eV above the valence-band top and 2.71 eV below the conduction-band bottom.", "Counting from the valence-band top, the study from r²SCAN's energies, in the same gap, has (+2/−1) unsettled at 0.42 eV; (−1/−2) at 1.10 eV. That study's energy at a charge of −1 isn't plain r²SCAN's, whose self-interaction tends to spread a carrier. The trapped hole's energy is taken from its orbital, as calculated in the same structure without that carrier.", "At a charge of −2, its 9 nearest O (at first 2.65 to 2.94 Å away) move about 0.15 Å outwards. At a charge of −1, with one unpaired electron and 80% of the atoms' spin on one O, its 9 nearest O (at first 2.65 to 2.94 Å away) move about 0.15 Å outwards. At a charge of +2, one O atom nearby moves 2.2 Å towards the site, and then has 2 O at 1.47 Å.", "At a charge of +2, HSE06 leaves a force of 1.1 eV/Å, net of any in the perfect cell, on an atom, so that state might gain up to some tenths of an eV by relaxing. With self-interaction taken out, the study in r²SCAN traps a hole 1.10 eV from the valence-band top, at a charge of −1. Methods can differ by half an eV or more on such a carrier, even on one structure.", "The study in r²SCAN has these doubts, which the hybrid hasn't tested. With the Fermi level at the valence-band top, Sn on Ba's site and a distant vacancy of Sn together cost 1.3 eV less, so there this vacancy may turn into such a pair.", "HSE06 often makes so wide a gap too narrow, by a few tenths of an eV or, in the widest, by over 2 eV, so levels may lie further from one edge or both than is given, and one just inside the true gap may be missed."]}, "run_times": {"this_property": ["Our DFT code, r²SCAN single point (12 atoms, 64 k-points): 6 s on 4 vCPUs (Intel Xeon 6975P-C).", "Our DFT code, HSE06 single point with band energies (12 atoms, 64 k-points, bands at 1 k-point): 16 min on 16 vCPUs (Intel Xeon).", "Our DFT code, r²SCAN single point with band energies (12 atoms, 147 k-points, bands at 4 k-points): 6 s on 4 vCPUs (AMD EPYC).", "Our DFT code, r²SCAN DFPT Γ-point phonons, permittivity and Born charges with their ground state (12 atoms, 100 k-points, further k-points of its own for the field's response): 27 s on 16 vCPUs (AMD EPYC).", "pydefect, finite-size charge corrections, 35 runs: 1 to 7 s each on 4 vCPUs, summing to 85 s.", "Its runs, timed or not, include those on the perfect crystal, and the semilocal search for the defect's structures."]}}